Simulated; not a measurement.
{"formula": "Na3Bi2NpS6", "space_group": "C2/m", "property": "band gap", "method": {"name": "HSE06, without phonons or spin–orbit coupling", "program": "dft", "known_error": "We have no test on such magnets, and in our tests on four magnetic dioxides of actinides HSE06 missed the measured gap by 0.3 eV on average."}, "notes": ["Whether the gap is direct is judged in the zone of the magnetic cell, which is twice as large as the crystal's primitive cell and folds its bands.", "Spin–orbit coupling, which is left out, may narrow this gap.", "In our tests on 266 insulators with bismuth, it took 0.45 eV off the gap in the median, and up to 1.7.", "HSE06 with spin–orbit coupling isn't set up here for magnets.", "The remaining notes are on the crystal's structure and ground state.", "A partly filled 5f shell has several states in r²SCAN, and a calculation can end in one that is up to 0.1 eV per atom above the lowest, with another gap and another ranking of the magnetic orders.", "The ground state's moments on neptunium are the spins alone, without the orbital moments that spin–orbit coupling brings. The real moments on neptunium, and their order, may be quite different, or they may vanish.", "r²SCAN puts the filled 5f levels of neptunium too high and the empty ones too low, so the real gap may be much wider than r²SCAN's.", "The ground state's two gaps alone don't show whether spin–orbit coupling has inverted the bands.", "r²SCAN can choose the wrong magnetic order, or give one to a crystal that really has none."], "caution": "The crystal's structure or ground state is in some doubt; see the notes after the results.", "structure": {"cell": {"a": 7.035, "b": 12.183, "c": 7.113, "beta": 109.21}, "sites": [["Na", "2a", 0, 0, 0], ["Na", "4g", 0, 0.33, 0], ["Bi", "4h", 0, 0.1664, 0.5], ["Np", "2d", 0, 0.5, 0.5], ["S", "4i", 0.2469, 0, 0.7381], ["S", "8j", 0.2452, 0.3339, 0.7374]], "relaxed_in": "r²SCAN", "starting_structure": "a calculated one from the Alexandria database"}, "values": {"band_gap_eV": 2.21, "gap_type": "direct", "least_direct_gap_eV": 2.21, "band_gap_with_spin_orbit_eV": null}, "ground_state": {"method": "r²SCAN", "program": "dft", "energy_above_hull_meV_per_atom": 2, "band_gap_eV": 1.23, "band_gap_with_spin_orbit_eV": 0.52, "magnetic_order": "antiferromagnetic", "kind_of_order_is_decided_in_this_method": false}, "notes_on_the_results": {"notes": ["The remaining notes are on the crystal's structure and ground state.", "Its orders lie further apart than couplings of spins could put them, mostly by their fillings of the 5f orbitals, so the order is in doubt."]}, "run_times": {"this_property": ["HSE06 single point with band energies, 2 runs (24 atoms, 18 k-points, bands at 6 k-points, spin-polarised): 24 to 27 min each on 32 vCPUs (Intel Xeon).", "PBEsol+U single point, 2 runs (24 atoms, 4 k-points, spin-polarised): 26 to 89 s each on 4 vCPUs (Intel Xeon).", "PBEsol+U single point (24 atoms, 4 k-points, spin-polarised): 32 s on 16 vCPUs (AMD EPYC).", "PBEsol+U search for the lowest filling of the orbitals (24 atoms, 4 k-points, spin-polarised, light settings): 6.8 min on 4 vCPUs (Intel Xeon).", "Together these used 28 vCPU-hours."]}}